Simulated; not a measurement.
{"formula": "CuIrS2", "space_group": "C2/m", "property": "effective masses", "method": {"name": "r²SCAN without spin–orbit coupling or phonons, as the bare bands' conductivity masses, averaged over each edge's carriers at 300 K", "program": "The DFT code and BoltzTraP2 26.3.1"}, "notes": ["A carrier's mass is the harmonic mean over directions.", "The distance to the next band is the least at one k-point, among the states within 0.1 eV of the edge.", "Spin–orbit coupling on its heavy atoms can change the masses markedly.", "Coordinates of k are in the reciprocal axes of the conventional cell.", "The remaining notes are on the crystal's structure and ground state.", "r²SCAN puts Cu's and Ag's filled d levels too high, so such a compound's gap is typically 0.6 to 1.1 eV too narrow, and can close."], "caution": "Some of these results are doubtful; see the notes after them.", "structure": {"cell": {"a": 12.203, "b": 3.566, "c": 6.3, "beta": 103.26}, "sites": [["Cu", "4i", 0.0248, 0, 0.2808], ["Ir", "4i", 0.2466, 0, 0.2446], ["S", "4i", 0.1547, 0, 0.8676], ["S", "4i", 0.3556, 0, 0.6094]], "relaxed_in": "r²SCAN", "starting_structure": "a calculated one from the Alexandria database"}, "values": {"electron_mass_mₑ": 0.52, "electron_masses_by_direction_mₑ": {"at 13° from [10−1]": 0.41, "along b": 0.53, "at 24° from [101]": 0.68}, "electron_density_of_states_mass_mₑ": 1.9, "effective_density_of_conduction_states_at_300_K_per_cm3": 6.8e+19, "conduction_bottom_at": "near k = (0.31, 0.28, 0.15)", "distance_to_the_next_conduction_band_eV": 0.73, "hole_mass_mₑ": 0.97, "hole_masses_by_direction_mₑ": {"at 24° from the normal to the ab plane": 0.6, "along [10−1]": 0.92, "along b": 2.9}, "hole_density_of_states_mass_mₑ": 2.2, "effective_density_of_valence_states_at_300_K_per_cm3": 8.3e+19, "valence_top_at": "near k = (1, 0, −0.33)", "distance_to_the_next_valence_band_eV": 0.36}, "ground_state": {"method": "r²SCAN", "program": "dft", "energy_above_hull_meV_per_atom": 79, "magnetic_order": "none"}, "notes_on_the_results": {"notes": ["The gap of these bands, 0.50 eV, is well under HSE06's with spin–orbit coupling, 1.35, so their edges may be other states than the real ones, or have other shapes."], "on_the_method": {"known_error": "These bands' gap is far from HSE06's, which our tests don't cover, and a light band's mass can then be off by a factor of two or more."}}, "run_times": {"this_property": ["r²SCAN single point with band energies, 2 runs (8 atoms, 160 k-points): 9 s (bands at 1 k-point) and 31 s (bands at 121 k-points) on 4 vCPUs (Intel Xeon).", "r²SCAN single point with band energies, 4 runs (8 atoms, 160 k-points): from 7 s (bands at 270 k-points) to 8 s (bands at 320 k-points) on 16 vCPUs, summing to 31 s.", "BoltzTraP2, band interpolation and Boltzmann transport (8 atoms, 3 bands, 642 irreducible k-points): 7 s on 4 vCPUs (AMD EPYC).", "Together these used 11 vCPU-minutes."]}}